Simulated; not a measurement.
{"material": "amorphous Zr₃₉Al₃₄Ti₂₇ oxide", "family": "amorphous high-κ oxides", "design": {"base": "Zr", "second": "Al", "second_percent": 34, "third": "Ti", "third_percent": 27, "fourth": null, "fourth_percent": 0, "nitrogen": 0}, "nominal_atomic_percent": {"Al": 12.01, "O": 64.66, "Ti": 9.54, "Zr": 13.78}, "method": "One cell of this glass, which learned potentials quenched from the melt and DFT then relaxed. One cell's values scatter about the glass's. Springs kept the hot anions from pairing. So fast a quench leaves more disorder than a real glass has, and the composition may really crystallise or unmix. VASP then calculated the cells in r²SCAN+rVV10 at one k-point, without spin. A cell counts as relaxed if no force is over 0.15 eV/Å. A learned potential proposes how the ions follow a strain or a field, and directions in which it slides are pinned. That can leave one cell's modulus a fifth too high. The moduli are Voigt's averages, an upper bound. Neighbours are counted within 1.32 times the cation's usual distance to its three nearest anions, and their means are over the cations. The mean bond length averages each kind of bond's median. The formation energy is from the elements' crystals and molecules, whose runs had their own cutoff and k-meshes, with no correction. The electrons' responses are plain r²SCAN's. The spectrum is of independent electrons on a finer mesh, with the empty bands raised by HSE06's shift. Tauc's line is fitted where α is 30,000 to 200,000 per cm, and no gap is given where it ends well below the cells' lowest transitions. The index is at 633 nm, from ε∞ in a finite field, with that spectrum's dispersion.", "check_against_measurements": {"summary": "Against measurements on dense films and bulk glasses of oxides and oxynitrides, this method's mean error, and its root-mean-square error in a change, were: density 1% low and 5% (45 cases); Young's modulus 18% low and 21% (29 cases); index 1% high and 3% (34 cases); dielectric constant κ 3% low and 37% (76 cases); Tauc gap 13% low and 23% (31 cases, and 1 with no value). Over amorphous materials of all sorts, they were 1% high and 2% for 50 bond lengths, and 1% high and 13% for 53 coordination numbers. No formation energy or thermal conductivity was compared.", "properties": {"density": {"bar": "met", "least_change_taken_as_resolved": "12%"}, "Young's modulus": {"bar": "missed, with an error in a change of 21% (23% among films), against a bar of 11% and 64% for predicting no change", "least_change_taken_as_resolved": "26%"}, "refractive index": {"bar": "missed, with an error in a change of 4.1% among films, against a bar of 3.5% and 19% for predicting no change", "least_change_taken_as_resolved": "7%"}, "dielectric constant κ": {"bar": "missed, with an error in a change of 37% (45% among films), against a bar of 15% and 90% for predicting no change", "least_change_taken_as_resolved": "57%"}, "Tauc gap": {"bar": "missed, with an error in a change of 23%, against a bar of 9% and 39% for predicting no change", "least_change_taken_as_resolved": "26%"}, "mean bond length": {"bar": "missed, with an error in a change of 2.7% among films, against a bar of 2% and 22% for predicting no change", "least_change_taken_as_resolved": "4%"}, "mean coordination number": {"bar": "missed, with an error in a change of 13% (15% among films), against a bar of 10% and 69% for predicting no change", "least_change_taken_as_resolved": "17%"}}}, "known_limit": "In the comparison with measurements, five of nine films with much La or Zr had a calculated κ of 1.6 to 1.8 times the measured one, though two of LaLuO₃ had a third too little. So a rise in κ that comes from adding either may not be real.", "atoms_in_the_cell": {"Al": 12, "O": 64, "Ti": 9, "Zr": 14}, "density_g_per_cm3": 4.326, "youngs_modulus_gpa": 116.865, "mean_coordination": 5.4, "mean_bond_length_angstrom": 1.983, "formation_energy_ev_per_atom": -3.401, "bulk_modulus_gpa": 94.237, "shear_modulus_gpa": 45.181, "failures": [], "structure_from_the_learned_potential": {"cubic_cell_side_angstrom": 10.558, "positions_angstrom": {"Al": [[8.989, 6.206, 9.278], [1.054, 9.097, 0.25], [3.533, 5.989, 9.682], [4.314, 10.468, 0.455], [7.666, 4.487, 7.402], [3.344, 8.962, 8.994], [5.822, 4.597, 9.193], [9.806, 9.251, 5.651], [9.849, 2.24, 7.323], [0.89, 3.936, 9.209], [1.22, 6.792, 8.408], [10.166, 5.946, 6.166]], "O": [[4.745, 6.302, 5.89], [4.687, 9.282, 1.839], [9.63, 6.252, 0.305], [3.213, 8.315, 5.427], [0.701, 4.796, 5.143], [1.839, 1.039, 5.507], [0.51, 9.538, 6.98], [8.606, 4.938, 5.992], [7.997, 2.189, 3.107], [7.712, 4.499, 1.649], [5.307, 6.376, 9.278], [9.71, 7.45, 5.212], [8.727, 10.421, 4.69], [1.756, 2.879, 3.93], [4.957, 9.484, 9.591], [10.152, 5.807, 8.035], [9.977, 3.64, 10.23], [0.005, 0.779, 2.646], [4.934, 1.331, 1.487], [0.707, 9.346, 4.474], [2.373, 4.367, 1.678], [2.146, 1.569, 1.696], [1.262, 6.757, 6.631], [8.304, 2.905, 7.743], [8.573, 9.561, 6.938], [6.903, 1.919, 5.61], [6.83, 7.756, 0.698], [10.52, 10.414, 0.06], [5.083, 3.958, 1.743], [3.135, 10.051, 7.618], [4.103, 2.026, 6.921], [7.759, 10.025, 9.614], [6.391, 4.29, 4.346], [10.513, 3.405, 2.152], [0.558, 8.171, 9.384], [1.99, 6.606, 3.539], [10.222, 5.724, 2.769], [1.729, 2.651, 10.079], [5.104, 10.166, 5.135], [2.902, 4.16, 6.315], [4.042, 1.298, 9.773], [8.364, 1.493, 0.746], [6.503, 2.997, 10.029], [2.972, 7.357, 8.563], [4.139, 4.263, 9.774], [4.637, 2.063, 4.119], [7.578, 5.235, 8.974], [5.923, 4.176, 7.377], [1.143, 8.387, 1.82], [9.968, 2.359, 5.582], [8.42, 7.755, 8.78], [9.641, 1.023, 8.531], [8.763, 8.666, 2.554], [6.332, 0.757, 7.838], [4.991, 6.927, 2.962], [2.72, 9.576, 0.02], [3.777, 4.671, 4.107], [6.671, 8.229, 4.638], [0.725, 3.181, 7.611], [5.939, 8.67, 7.211], [3.328, 6.824, 0.675], [3.0, 10.333, 3.409], [6.632, 10.424, 2.882], [1.808, 5.391, 9.329]], "Ti": [[4.773, 0.453, 3.477], [1.993, 9.795, 5.926], [5.207, 5.078, 3.178], [1.273, 4.518, 3.014], [1.45, 3.158, 5.788], [4.475, 0.796, 8.07], [5.178, 8.073, 5.702], [1.644, 1.008, 3.469], [9.443, 4.754, 1.24]], "Zr": [[6.512, 8.367, 2.523], [2.764, 6.203, 5.435], [7.705, 1.471, 9.246], [9.556, 9.503, 8.757], [8.203, 3.104, 4.831], [10.432, 7.662, 3.253], [6.768, 2.721, 1.517], [0.263, 1.854, 0.716], [6.983, 10.393, 5.961], [3.504, 2.9, 0.643], [3.163, 7.87, 2.191], [8.643, 0.187, 2.687], [4.835, 3.471, 5.721], [6.488, 8.086, 9.338]]}}, "structure_relaxed_by_dft": {"cubic_cell_side_angstrom": 10.546, "positions_angstrom": {"Al": [[8.987, 6.193, 9.273], [1.053, 9.087, 0.263], [3.531, 5.988, 9.69], [4.311, 10.459, 0.452], [7.664, 4.481, 7.392], [3.336, 8.955, 8.981], [5.814, 4.593, 9.183], [9.793, 9.241, 5.648], [9.841, 2.229, 7.316], [0.884, 3.938, 9.194], [1.229, 6.786, 8.404], [10.159, 5.938, 6.161]], "O": [[4.736, 6.28, 5.896], [4.689, 9.285, 1.841], [9.642, 6.25, 0.309], [3.211, 8.291, 5.401], [0.71, 4.797, 5.141], [1.845, 1.043, 5.493], [0.509, 9.542, 6.968], [8.603, 4.932, 5.982], [7.987, 2.18, 3.098], [7.703, 4.496, 1.643], [5.305, 6.367, 9.28], [9.69, 7.439, 5.212], [8.729, 10.403, 4.675], [1.745, 2.887, 3.916], [4.949, 9.471, 9.583], [10.15, 5.786, 8.031], [9.951, 3.632, 10.2], [0.011, 0.795, 2.653], [4.932, 1.327, 1.48], [0.71, 9.312, 4.472], [2.362, 4.365, 1.664], [2.153, 1.564, 1.689], [1.256, 6.771, 6.629], [8.293, 2.894, 7.722], [8.556, 9.554, 6.934], [6.89, 1.909, 5.587], [6.815, 7.736, 0.705], [10.48, 10.385, 0.091], [5.07, 3.957, 1.738], [3.137, 10.033, 7.597], [4.102, 2.016, 6.897], [7.75, 10.009, 9.613], [6.38, 4.286, 4.332], [10.501, 3.397, 2.129], [0.57, 8.167, 9.373], [1.973, 6.592, 3.536], [10.193, 5.7, 2.78], [1.719, 2.645, 10.059], [5.081, 10.157, 5.132], [2.901, 4.147, 6.31], [4.034, 1.3, 9.751], [8.358, 1.494, 0.744], [6.485, 2.99, 10.017], [2.981, 7.345, 8.556], [4.131, 4.262, 9.758], [4.604, 2.066, 4.108], [7.578, 5.22, 8.97], [5.922, 4.17, 7.365], [1.138, 8.388, 1.834], [9.963, 2.354, 5.574], [8.418, 7.739, 8.768], [9.641, 1.027, 8.542], [8.747, 8.653, 2.546], [6.328, 0.744, 7.818], [4.989, 6.939, 2.999], [2.711, 9.581, 0.014], [3.756, 4.68, 4.088], [6.683, 8.259, 4.661], [0.728, 3.178, 7.598], [5.917, 8.648, 7.211], [3.332, 6.833, 0.697], [2.992, 10.292, 3.412], [6.631, 10.419, 2.897], [1.807, 5.389, 9.337]], "Ti": [[4.764, 0.448, 3.477], [1.991, 9.778, 5.897], [5.193, 5.078, 3.17], [1.272, 4.525, 3.008], [1.446, 3.136, 5.775], [4.472, 0.789, 8.05], [5.173, 8.046, 5.698], [1.658, 1.016, 3.445], [9.432, 4.746, 1.237]], "Zr": [[6.512, 8.361, 2.527], [2.748, 6.191, 5.432], [7.687, 1.467, 9.225], [9.552, 9.488, 8.748], [8.195, 3.102, 4.821], [10.41, 7.643, 3.251], [6.751, 2.721, 1.52], [0.245, 1.852, 0.693], [6.983, 10.369, 5.92], [3.496, 2.893, 0.629], [3.154, 7.882, 2.219], [8.645, 0.192, 2.656], [4.827, 3.475, 5.716], [6.488, 8.081, 9.324]]}}, "run_times": ["melt and quench on the learned potential PET-MAD-S 1.6 (with VASP's single points, to correct its pressure), 6 runs (99 to 102 atoms): 6,722 to 14,489 s each on 4 vCPUs (AMD EPYC).", "r²SCAN+rVV10 relaxation in VASP, 6 runs (99 to 102 atoms): 497 to 6,239 s each on 16 vCPUs (AMD EPYC, Intel Xeon).", "r²SCAN response to a field in VASP, 4 runs (99 to 102 atoms): 1,372 to 2,378 s each on 16 vCPUs (AMD EPYC).", "r²SCAN+rVV10 force constants in VASP, 4 runs (99 to 102 atoms): 709 to 1,114 s each on 16 vCPUs (AMD EPYC).", "r²SCAN+rVV10 elastic constants in VASP, 6 runs (99 to 102 atoms): 879 to 1,679 s each on 16 vCPUs (AMD EPYC, Intel Xeon).", "HSE06 levels in VASP, 4 runs (99 to 102 atoms): 200 to 403 s each on 16 vCPUs (AMD EPYC, Intel Xeon).", "r²SCAN optical spectrum in VASP, 4 runs (99 to 102 atoms): 783 to 857 s each on 16 vCPUs (AMD EPYC)."]}